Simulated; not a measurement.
{"formula": "Sm5O4(SeO3)2Cl3", "space_group": "C2/m", "property": "relaxed structure and formation energy", "method": {"name": "r²SCAN", "program": "our DFT code", "known_error": "On compounds of trivalent lanthanides with 4f in the core in our tests, it missed measured volumes by 1.5% and five formation enthalpies by 0.1 eV per atom on average. Its competing phases and elements may have used any of our builds. Put on one zero, their energies agreed within 0.13 meV per atom in nine of ten, but about one magnetic run in fifty ended in another state."}, "notes": ["A learned potential took the relaxation's first steps, and DFT finished it. No distortion of lower symmetry was looked for, except any that an order of spins or orbitals brings, so the crystal may be unstable against one.", "The hull is built from a list of measured and predicted phases of these elements, in the same method. Most of those were relaxed by a learned potential and then loosely by DFT, which in a few left the potential's cell as it was.", "A label such as Sm1 counts that element's sites, in the structure's order.", "Our list of phases has no other structure of this formula, so none was compared.", "Sm is calculated as trivalent, with its 4f electrons held in the core, so their moment and levels are left out. Its PAW file is pslibrary's, regenerated with an added f projector that was set by agreement with VASP.", "Holding 4f in the core leaves false steps in formation energy from one lanthanide to the next. In our tests against measurement, and relative to La₂O₃, the sesquioxides in plain r²SCAN are bound too weakly by 0.4 eV for each Pr, 0.25 for Nd and 0.1 for Sm, and too strongly by up to 0.1 for Tb to Er and 0.2 for Tm. Gd's and Lu's, with 4f in the valence, are 0.15 and 0.2 too weak on that scale. The steps are smaller in alloys. The energy above the hull mostly cancels these steps. A frozen 4f shell overstates the lanthanides' contraction. In our r²SCAN tests against measured cells, insulators' volumes were typically 2% too large with Pr or Nd and 1 to 2% too small with Dy to Tm, against 0.5% too large with Y, La or Lu. Sm's empty 4f level may really lie below the conduction band, and narrow the gap.", "The gap in r²SCAN is usually too narrow, unless a real 4f level lies inside it."], "values": {"formation_energy_eV_per_atom": -2.811, "energy_above_hull_meV_per_atom": 6, "band_gap_eV": 4.26, "gap_is_direct": false, "least_direct_gap_eV": 4.32, "density_g_per_cm3": 5.7, "volume_Å3_per_atom": 17.13, "magnetic_order_without_4f_moments": "none", "dimensions_of_bonding": 3, "is_polar": false, "nearest_neighbours_Å": {"Se–O": 1.66, "Sm–O": 2.26, "Sm–Cl": 2.89}, "neighbours": {"Sm1": "8 O (4 at 2.37 and 4 at 2.52 Å) [SmO₈ cube]", "Sm2": "6 O (2 at 2.29, 2 at 2.33 and 2 at 2.66 Å) and 1 Cl at 2.90 Å [2 more O at 3.24 Å]", "Sm3": "5 O (1 at 2.26, 2 at 2.30 and 2 at 2.45 Å) and 3 Cl (1 at 2.89 and 2 at 3.09 Å)", "Se": "3 O (1 at 1.66 and 2 at 1.74 Å) [SeO₃ trigonal pyramid]", "Cl1": "2 Sm at 2.89 Å (180° apart)", "Cl2": "3 Sm (1 at 2.90 and 2 at 3.09 Å)", "O1": "1 Se at 1.66 Å and 1 Sm at 2.26 Å", "O2": "1 Se at 1.74 Å and 3 Sm (1 at 2.45, 1 at 2.52 and 1 at 2.66 Å)", "O3": "4 Sm at 2.29 to 2.37 Å"}, "shortest_distances_of_other_pairs_Å": {"Sm–Sm": 3.61}, "lowest_mixture_of_other_formulas": [{"formula": "Sm3O2(SeO3)2Cl", "space_group": "Pnma", "share_of_atoms": 0.7, "formation_energy_eV_per_atom": -2.556, "structure_is_from": "OQMD"}, {"formula": "SmOCl", "space_group": "P4/nmm", "share_of_atoms": 0.3, "formation_energy_eV_per_atom": -3.427, "structure_is_from": "the Materials Project"}], "energy_above_that_mixture_meV_per_atom": 6}, "structure": {"cell": {"a": 12.499, "b": 5.524, "c": 9.922, "beta": 89.97}, "sites": [["Sm", "2a", 0, 0, 0], ["Sm", "4i", 0.2889, 0, 0.8938], ["Sm", "4i", 0.3976, 0, 0.2386], ["Se", "4i", 0.0894, 0, 0.3138], ["Cl", "2d", 0, 0.5, 0.5], ["Cl", "4i", 0.166, 0, 0.6464], ["O", "4i", 0.2192, 0, 0.2764], ["O", "8j", 0.0526, 0.2356, 0.2069], ["O", "8j", 0.1449, 0.2542, 0.9404]], "relaxed_in": "r²SCAN", "before_relaxation": {"source": "a guess, made by putting other elements into another crystal's structure, and relaxing or resizing it with learned potentials", "space_group": "C2/m", "cell": {"a": 12.442, "b": 5.559, "c": 10.031, "beta": 91.1}, "sites": [["Sm", "2a", 0, 0, 0], ["Sm", "4i", 0.2872, 0, 0.8957], ["Sm", "4i", 0.4012, 0, 0.2363], ["Se", "4i", 0.0922, 0, 0.3142], ["Cl", "2d", 0, 0.5, 0.5], ["Cl", "4i", 0.158, 0, 0.6514], ["O", "4i", 0.2243, 0, 0.282], ["O", "8j", 0.0558, 0.2361, 0.2051], ["O", "8j", 0.1444, 0.2547, 0.9408]]}}, "notes_on_the_results": {"notes": ["Through its 8 O, Sm1 shares edges with 10 Sm and 2 Se. Through its 1 Cl and 6 O, Sm2 shares edges with 9 Sm, and corners with 2 Se. Through its 3 Cl and 5 O, Sm3 shares edges with 6 Sm, and corners with 3 Sm and 3 Se. Through its 3 O, Se shares an edge with 1 Sm, and corners with 5 Sm.", "The formation energy is relative to rhombohedral Sm, trigonal Se, Cl₂ molecules and O₂ molecules.", "No moments survive from a start with parallel spins.", "The band gap is indirect, from a point near k = (0.67, 0, −0.44) to a point near k = (0.04, 0.53, −0.49). The least direct gap lies at Γ. Here k is in the reciprocal axes of the conventional cell."]}, "run_times": {"relaxation_and_ground_state": ["The learned potential PET-OMat, first guess at the structure, which DFT may not use (20 atoms): 12 s on 4 vCPUs (AMD EPYC).", "Our DFT code, r²SCAN single point (20 atoms, 30 k-points, spin-polarised): 41 s on 4 vCPUs (Intel Xeon).", "Our DFT code, r²SCAN single point (20 atoms, 108 k-points): 11 s on 16 vCPUs (Intel Xeon).", "Our DFT code, r²SCAN relaxation (20 atoms, 30 k-points, 6 steps): 17 s on 16 vCPUs (Intel Xeon).", "Our DFT code, r²SCAN single point with band energies, 2 runs (20 atoms, 30 k-points): 9 s (bands at 30 k-points) and 19 s (bands at 75 k-points) on 16 vCPUs (Intel Xeon).", "Our DFT code, r²SCAN single point with band energies (20 atoms, 30 k-points, bands at 15 k-points): 22 s on 4 vCPUs (Intel Xeon).", "Together these used 20 vCPU-minutes."]}}